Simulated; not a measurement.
{"formula": "Rb4Ag2SbP", "space_group": "Amm2", "property": "spin–orbit splittings at the band edges", "method": {"name": "r²SCAN with spin–orbit coupling", "program": "dft", "known_error": "In our tests on 11 semiconductors with no atom heavier than tellurium, r²SCAN's split-off energies were typically 5% under the measured ones (in Carrier and Wei, arXiv:cond-mat/0403409), while its gaps are usually too narrow, and its spin splittings have had only one test against measurement (Sakano et al., arXiv:1205.3005)."}, "notes": ["The bands, and so the gap, were made self-consistent with spin–orbit coupling, with no atom moved.", "The remaining notes are on the crystal's structure and ground state.", "The gap in r²SCAN+rVV10 is typically 20 to 30% too narrow, by our tests."], "values": {"r²SCAN_gap_without_the_coupling_eV": 1.49, "r²SCAN_gap_with_the_coupling_eV": 1.47, "valence_top_at": "Γ", "conduction_bottom_at": "Γ", "valence_spin_splitting_meV": 3, "valence_spin_splitting_coefficient_α_eV_Å": "under 0.05", "conduction_spin_splitting_meV": 0, "conduction_spin_splitting_coefficient_α_eV_Å": 0.13}, "structure": {"cell": {"a": 6.299, "b": 10.586, "c": 8.095}, "sites": [["Rb", "4d", 0, 0.1638, 0], ["Rb", "4e", 0.5, 0.1758, 0.289], ["Ag", "4c", 0.2671, 0, 0.6694], ["Sb", "2a", 0, 0, 0.4103], ["P", "2b", 0.5, 0, 0.9102]], "relaxed_in": "r²SCAN+rVV10", "starting_structure": "a calculated one from the Open Quantum Materials Database"}, "ground_state": {"method": "r²SCAN+rVV10", "program": "dft", "energy_above_hull_meV_per_atom": 8, "magnetic_order": "none"}, "notes_on_the_results": {"notes": ["Without the coupling, neither edge is a threefold level that lies clear of the other bands, so no split-off energy is given.", "Spins at the valence edge: the band's two branches lie 2.8 meV apart. The edge lies 0.042 Å⁻¹ from Γ, where time reversal makes them meet, and under 1 meV higher than the band there. Near Γ they have no splitting that is linear in k, or one with a coefficient under 0.05 eV Å. The fit gives about 0.035, which is too small to be resolved here.", "Spins at the conduction edge: the band's two branches lie within 1 meV of each other. Near Γ they part by 2αk, with a linear coefficient α of 0.13 eV Å along [1 0 0] and next to nothing across it. The spins keep mostly to one axis, along [0 1 0]. Their component along it makes up 99% of their squared length, with each direction of k weighted by its splitting squared. Rashba's pattern makes up 38% of the spins' squared length, with the same weights."]}, "run_times": {"this_property": ["r²SCAN single point, 2 runs (8 atoms): 10 s (36 k-points) and 23 s (144 k-points) on 4 vCPUs (Intel Xeon).", "r²SCAN single point with band energies, 2 runs (8 atoms, 36 k-points): 16 s (bands at 4 k-points) and 30 s (bands at 53 k-points) on 4 vCPUs (Intel Xeon).", "r²SCAN+SOC single point with band energies (8 atoms, 36 k-points, with a search for the band edges over many further k-points): 44 s on 16 vCPUs (Intel Xeon).", "Together these used 17 vCPU-minutes."]}}